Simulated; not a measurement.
{"formula": "Fe3Al", "space_group": "P2/m", "property": "Bader charges", "method": {"name": "r²SCAN, with Bader's analysis of the density", "program": "our DFT code", "known_error": "In our tests on over 100 crystals, our DFT code's and VASP's mean charges of an element differed by 0.01 e in the median, and by about 0.3 e at most, in perchlorates, where our DFT code's match a calculation with all the electrons."}, "notes": ["A Bader charge is not an oxidation state: in a salt it's usually smaller, and in an alloy it also counts how the atoms share the space.", "Our own script averages the atoms' charges, and gives any maximum of the density on a bond between two like atoms of a non-metal or metalloid to those atoms.", "Electrons between the atoms, as in an electride, count as an atom's unless the density has a maximum there.", "The remaining notes are on the crystal's structure and ground state.", "r²SCAN puts the magnetic metals Cr, Fe and Co too low in energy beside many of their compounds, so one that has been made can seem unstable, most of all where that element is among its competing phases.", "r²SCAN can give a metal moments that are too large, or that the real one lacks, and can choose the wrong order."], "caution": "The crystal's structure or ground state is in some doubt; see the notes after the results.", "values": {"mean_charges_e": {"Fe": -0.33, "Al": 0.98}, "mean_basin_volumes_Å3": {"Fe": 13.2, "Al": 9.3}}, "structure": {"cell": {"a": 2.527, "b": 4.047, "c": 4.861, "beta": 100.58}, "sites": [["Fe", "1a", 0, 0, 0], ["Fe", "2n", 0.2333, 0.5, 0.756], ["Al", "1g", 0.5, 0, 0.5]], "relaxed_in": "r²SCAN", "starting_structure": "a calculated one from the Alexandria database"}, "ground_state": {"method": "r²SCAN", "program": "our DFT code", "energy_above_hull_meV_per_atom": 47, "magnetic_order": "ferromagnetic"}, "notes_on_the_results": {"notes": ["The remaining notes are on the crystal's structure and ground state.", "The crystal lies 47 meV per atom above another structure of this formula, one from our own calculations in space group R-3m."]}, "run_times": {"this_property": ["Our DFT code, r²SCAN single point with Bader charges (4 atoms, 4,508 k-points, spin-polarised): 69 s on 16 vCPUs (Intel Xeon)."]}}